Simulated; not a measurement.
{"formula": "Ir2Zn11", "space_group": "I-43m", "property": "electric field gradients and quadrupole couplings", "method": {"name": "r²SCAN", "program": "dft", "known_error": "These runs use's own PAW data, which differ from the ground state's."}, "notes": ["The gradients are for atoms at rest. Vzz is the tensor's principal value of largest size. A coupling is the size of eQVzz/h, for the isotope's tabulated quadrupole moment Q (Stone, IAEA, INDC(NDS)-0833, 2021). A site's number counts its element's sites in the structure's order.", "Spin–orbit coupling is left out, which can move the gradients at and beside Ir. In our tests it moved some heavy elements' by next to nothing, and Bi's in Bi₂Se₃ by over half."], "caution": "Some of these results are doubtful; see the notes after them.", "structure": {"cell": {"a": 9.019}, "sites": [["Ir", "8c", 0.1734, 0.1734, 0.1734], ["Zn", "8c", 0.3945, 0.3945, 0.3945], ["Zn", "12e", 0.3567, 0, 0], ["Zn", "24g", 0.1916, 0.1916, 0.4578]], "relaxed_in": "r²SCAN", "starting_structure": "a measured one from the Crystallography Open Database"}, "values": {"sites": {"Ir": {"Vzz_1e21_V_per_m2": -4.4, "asymmetry": 0.0, "Vzz_axis": "along ⟨111⟩", "isotope": "191Ir", "quadrupole_coupling_size_MHz": 86.9, "highest_NQR_line_MHz": 43.4}, "Zn1": {"Vzz_1e21_V_per_m2": 6.64, "asymmetry": 0.0, "isotope": "67Zn", "quadrupole_coupling_size_MHz": 19.6, "highest_NQR_line_MHz": 5.88}, "Zn2": {"Vzz_1e21_V_per_m2": 7.21, "asymmetry": 0.06, "isotope": "67Zn", "quadrupole_coupling_size_MHz": 21.3, "highest_NQR_line_MHz": 6.38}, "Zn3": {"Vzz_1e21_V_per_m2": -9.87, "asymmetry": 0.31, "isotope": "67Zn", "quadrupole_coupling_size_MHz": 29.1, "highest_NQR_line_MHz": 8.58}}}, "ground_state": {"method": "r²SCAN", "program": "dft", "energy_above_hull_meV_per_atom": 0, "magnetic_order": "none"}, "notes_on_the_results": {"notes": ["Among the atoms of Ir, Vzz lies along 4 different directions.", "By Löwdin's projections in the DFT code, Ir's d orbitals hold 8.65 electrons, and dxy + dx²−y² − (dxz + dyz)/2 − dz² is −0.10, with z along the axis of Vzz. These counts move charge from anions to cations, so they compare only between sites with like neighbours, and to about 0.03 electron. A positive imbalance makes Vzz more positive, but uneven p orbitals, which aren't counted, often outweigh it.", "The gradient at Ir is less sure than the known error says.", "At Zn1, Zn2 and Zn3, a coarser mesh of k-points may change the gradient by up to a quarter, or by 0.04 × 10²¹ V/m² where it is small."]}, "run_times": {"this_property": ["r²SCAN single point with electric field gradients (26 atoms, 7×7×7 k-mesh): 45 s on 4 vCPUs (Intel Xeon).", "r²SCAN single point with electric field gradients on a coarser k-mesh as a check (26 atoms, 6×6×6 k-mesh): 25 s on 4 vCPUs (Intel Xeon).", "r²SCAN single point (26 atoms, 7×7×7 k-mesh): 25 s on 16 vCPUs (AMD EPYC).", "Together these used 11 vCPU-minutes."]}}